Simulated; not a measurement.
{"formula": "LaNi2Pt", "space_group": "R-3m", "property": "orbital make-up of the electronic states", "method": {"name": "r²SCAN, with Löwdin's projections of the states", "program": "our DFT code", "known_error": "In our tests on 61 crystals, our DFT code and VASP agreed within 0.05 eV on a centre and 1 point on a share nine times in ten, but another choice of orbitals often changes a share by 10 to 60% of itself, and typically moves a centre by 0.1 eV, or by 0.3 for an early metal's d and 0.7 for a metal's p."}, "notes": ["Our DFT code projects the states on free atoms' orbitals, made orthogonal by Löwdin's method, and our own script averages over energy, so counts and shares are approximate.", "A shell's centre is the mean energy of the middle 80% of its filled states, over all its element's atoms, and its marks are the means around their 10% and 90% points. Its count includes its share of the bonds, so a formally empty shell has one too.", "Energies are from the Fermi level, and states are counted down to −12 eV, or −17 for La 5d. A shell may have gaps between its marks, so its centre is a mean and needn't be a level. Weight in a distant band can pull a mark far out, and the centre too.", "Densities of states are of both spins, and are converged to about 5%, except beside narrow peaks and in dips. Those at the Fermi level are averaged over about 0.1 eV, so beside a steep edge they take in its tail.", "The rest of the states lies in shells that aren't named, such as most elements' outer s, or in no orbital, as between the atoms. Most metals' empty p shells aren't projected on, so their neighbours' counts and shares take in part of that weight.", "The d shell of La is wide enough to take in part of the neighbours' states, so its weight in the filled states and at the Fermi level can be too high.", "The f shell of La is empty in the free atom, so its count is mixed in from other states, and its weight in the filled states and at the Fermi level depends much on the projection.", "These states are calculated without spin–orbit coupling, which would split Pt 5d."], "values": {"filled_shells": {"La 5d": {"electrons_per_atom": 2.2, "centre_eV": -2.93, "lower_mark_eV": -5.4, "upper_mark_eV": -0.9}, "La 4f": {"electrons_per_atom": 0.2, "centre_eV": -2.06, "lower_mark_eV": -4.2, "upper_mark_eV": -0.8}, "Ni 3d": {"electrons_per_atom": 8.8, "centre_eV": -1.87, "lower_mark_eV": -3.8, "upper_mark_eV": -0.8}, "Pt 5d": {"electrons_per_atom": 9.0, "centre_eV": -3.62, "lower_mark_eV": -5.1, "upper_mark_eV": -1.2}}, "states_at_the_fermi_level_per_eV_per_atom": 0.86, "mean_states_per_eV_per_atom_in_ranges_from_the_fermi_level": {"−1.5 to 0 eV": 1.39, "−0.3 to 0 eV": 0.86, "0 to 0.3 eV": 0.73, "0 to 1.5 eV": 0.71}, "shares_at_the_fermi_level_percent": {"Ni 3d": 50, "Pt 5d": 19, "La 5d": 15, "La 4f": 2, "the rest": 15}, "states_at_the_fermi_level_per_eV_per_atom_of_its_element": {"La 5d": 0.52, "La 4f": 0.054, "Ni 3d": 0.86, "Pt 5d": 0.66}}, "structure": {"cell": {"a": 4.298, "c": 13.938}, "sites": [["La", "3a", 0, 0, 0], ["Ni", "6c", 0, 0, 0.1865], ["Pt", "3b", 0, 0, 0.5]], "relaxed_in": "r²SCAN", "starting_structure": "a calculated one from the Alexandria database"}, "ground_state": {"method": "r²SCAN", "program": "our DFT code", "energy_above_hull_meV_per_atom": 97, "magnetic_order": "none"}, "notes_on_the_results": {"notes": ["Within 1.5 eV of the Fermi level the density of states, per eV and atom and averaged over about 0.1 eV, is highest (2.82) at −1.05 eV. It stays above half of that from −2.78 to −0.78 eV, which reaches beyond those 1.5 eV. Within 1.5 eV of the Fermi level it is lowest (0.35) at −0.45 eV."]}, "run_times": {"this_property": ["Our DFT code, r²SCAN single point with density of states (4 atoms, 10×10×10 k-mesh, 18×18×18 k-mesh for the density of states): 73 s on 4 vCPUs (Intel Xeon)."]}}